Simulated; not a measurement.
{"formula": "Cs2PbNiCl6", "space_group": "Fm-3m", "property": "relaxed structure and formation energy", "method": {"name": "r²SCAN+U+rVV10 (U = 2.4 eV on Ni)", "program": "dft", "known_error": "On oxides and halides with a U in our tests, it missed measured formation enthalpies by 0.03 eV per atom and volumes by 2% on average. Its competing phases and elements may have used any of our builds. Put on one zero, their energies agreed within 0.13 meV per atom in nine of ten, but about one magnetic run in fifty ended in another state."}, "notes": ["A learned potential took the relaxation's first steps, and DFT finished it. No distortion of lower symmetry was looked for, except any that an order of spins or orbitals brings, so the crystal may be unstable against one.", "The values with spin–orbit coupling rest on a further run, with no atom moved and the spins started along c. All the others leave it out. In our tests on four compounds of Pb, formation energies lay 0.12 eV per atom below measured enthalpies on average without the coupling, and 0.03 below with it.", "The hull is built from a list of measured and predicted phases of these elements, in the same method. Most of those were relaxed by a learned potential and then loosely by DFT, which in a few left the potential's cell as it was.", "The energies of the metals with a U, and of O₂, F₂ and Cl₂, each have a shift that is fitted to measured formation enthalpies.", "The formation energy is relative to bcc Cs, fcc Pb, Ni's fitted energy and Cl₂'s fitted energy.", "Our list of phases has no other structure of this formula, so none was compared.", "Its gap is called direct or indirect in the zone of the magnetic cell, which is twice as large as the crystal's primitive cell and folds its bands.", "In our tests on five chlorides and bromides, the gap in r²SCAN with a U was up to 1.5 eV too narrow.", "With spin–orbit coupling a gap in r²SCAN+U+rVV10 is usually too narrow, so it needn't be nearer the real one than the gap without.", "r²SCAN+U+rVV10 can choose the wrong magnetic order, or give one to a crystal that really has none."], "structure": {"cell": {"a": 10.477}, "sites": [["Cs", "8c", 0.25, 0.25, 0.25], ["Pb", "4a", 0, 0, 0], ["Ni", "4b", 0.5, 0.5, 0.5], ["Cl", "24e", 0.2693, 0, 0]], "relaxed_in": "r²SCAN+U+rVV10 (U = 2.4 eV on Ni)", "before_relaxation": {"source": "a calculated one from the Alexandria database", "space_group": "Fm-3m", "cell": {"a": 10.618}, "sites": [["Cs", "8c", 0.25, 0.25, 0.25], ["Pb", "4a", 0, 0, 0], ["Ni", "4b", 0.5, 0.5, 0.5], ["Cl", "24e", 0.2705, 0, 0]]}}, "values": {"formation_energy_eV_per_atom": -1.669, "energy_above_hull_meV_per_atom": 21, "band_gap_eV": 2.63, "gap_is_direct": false, "least_direct_gap_eV": 2.68, "density_g_per_cm3": 4.3, "volume_Å3_per_atom": 28.75, "magnetic_order": "antiferromagnetic", "kind_of_order_is_decided_in_this_method": true, "net_moment_μB_per_formula_unit": 0.0, "formation_energy_with_spin_orbit_eV_per_atom": -1.638, "band_gap_with_spin_orbit_eV": 2.47, "dimensions_of_bonding": 3, "is_polar": false, "nearest_neighbours_Å": {"Ni–Cl": 2.42, "Pb–Cl": 2.82, "Cs–Cl": 3.71}, "neighbours": {"Cs": "12 Cl at 3.71 Å [CsCl₁₂ cuboctahedron]", "Pb": "6 Cl at 2.82 Å [PbCl₆ octahedron]", "Ni": "6 Cl at 2.42 Å [NiCl₆ octahedron]", "Cl": "1 Ni at 2.42 Å, 1 Pb at 2.82 Å (Ni–Cl–Pb 180°) and 4 Cs at 3.71 Å"}, "lowest_mixture_of_other_formulas": [{"formula": "CsNiCl3", "space_group": "P6_3/mmc", "share_of_atoms": 0.5, "formation_energy_eV_per_atom": -1.611, "structure_is_from": "the Materials Project"}, {"formula": "CsPb2Cl5", "space_group": "I4/mcm", "share_of_atoms": 0.343, "formation_energy_eV_per_atom": -1.64, "structure_is_from": "the Materials Project"}, {"formula": "Cs4PbCl6", "space_group": "R-3c", "share_of_atoms": 0.157, "formation_energy_eV_per_atom": -2.052, "structure_is_from": "the Materials Project"}], "energy_above_that_mixture_meV_per_atom": 21}, "notes_on_the_results": {"notes": ["Through its 6 Cl, Pb shares corners with 6 Ni. Through its 6 Cl, Ni shares corners with 6 Pb. That count leaves out Cs.", "Occupations of the d shells' natural orbitals, out of 1 for each spin, with U = 2.4 eV on Ni: Ni, majority 1.00 × 3, 0.99 × 2 and minority 1.00 × 3, 0.17 × 2."]}, "run_times": {"relaxation_and_ground_state": ["The learned potential PET-OMat, first guess at the structure, which DFT may not use (10 atoms): 7 s on 4 vCPUs (AMD EPYC).", "r²SCAN+U+rVV10 single point, 7 runs: from 8 s (10 atoms, 3×3×3 k-mesh, light settings) to 37 s (20 atoms, 32 k-points, spin-polarised, light settings) on 4 vCPUs (Intel Xeon), summing to 2.2 min.", "r²SCAN+U+rVV10 single point, 2 runs (20 atoms, spin-polarised): 7 s (32 k-points, light settings) and 11 s (64 k-points) on 16 vCPUs.", "r²SCAN+U+rVV10 relaxation (10 atoms, 3×3×3 k-mesh, spin-polarised, 5 steps): 22 s on 4 vCPUs (Intel Xeon).", "r²SCAN+U+rVV10 single point with band energies, 4 runs (20 atoms, spin-polarised): from 16 s (64 k-points, bands at 22 k-points) to 38 s (64 k-points, bands at 28 k-points) on 16 vCPUs, summing to 99 s.", "r²SCAN+U+rVV10+SOC single point with band energies, 2 runs (20 atoms, 16 k-points): 38 s (bands at 10 k-points) and 52 s (with a search for the band edges over many further k-points) on 16 vCPUs (Intel Xeon).", "Together these used 66 vCPU-minutes."]}}